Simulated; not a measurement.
{"formula": "UAu2Al", "space_group": "Pnma", "property": "Bader charges", "method": {"name": "r²SCAN, with Bader's analysis of the density", "program": "our DFT code", "known_error": "In our tests on over 100 crystals, our DFT code's and VASP's mean charges of an element differed by 0.01 e in the median, and by about 0.3 e at most, in perchlorates, where our DFT code's match a calculation with all the electrons."}, "notes": ["A Bader charge is not an oxidation state: in a salt it's usually smaller, and in an alloy it also counts how the atoms share the space.", "Our own script averages the atoms' charges, and gives any maximum of the density on a bond between two like atoms of a non-metal or metalloid to those atoms.", "Electrons between the atoms, as in an electride, count as an atom's unless the density has a maximum there.", "The values leave out spin–orbit coupling.", "The remaining notes are on the crystal's structure and ground state.", "A partly filled 5f shell has several states in r²SCAN, and a calculation can end in one that is up to 0.1 eV per atom above the lowest, with another gap and another ranking of the magnetic orders. In our tests, r²SCAN's volumes for metals with moments on uranium ran from 4% too small to 7% too large.", "DFT can miss strong correlation in the 5f bands of uranium, so the real states at the Fermi level may be quite different.", "r²SCAN can give a metal moments that are too large, or that the real one lacks, and can choose the wrong order."], "caution": "The crystal's structure or ground state is in some doubt; see the notes after the results.", "structure": {"cell": {"a": 8.456, "b": 6.94, "c": 5.632}, "sites": [["U", "4c", 0.0589, 0.25, 0.1559], ["Au", "8d", 0.1732, 0.0449, 0.6257], ["Al", "4c", 0.3901, 0.25, 0.8428]], "relaxed_in": "r²SCAN", "starting_structure": "a calculated one from the Materials Project"}, "values": {"mean_charges_e": {"U": 1.58, "Au": -1.52, "Al": 1.45}, "mean_basin_volumes_Å3": {"U": 21.9, "Au": 25.7, "Al": 9.2}}, "ground_state": {"method": "r²SCAN", "program": "our DFT code", "energy_above_hull_meV_per_atom": 44, "magnetic_order": "antiferromagnetic"}, "notes_on_the_results": {"notes": ["The remaining notes are on the crystal's structure and ground state.", "The ground state's moments on uranium are the spins alone, without the orbital moments that spin–orbit coupling brings. The real moments on uranium, and their order, may be quite different, and in many such metals they vanish."]}, "run_times": {"this_property": ["Our DFT code, r²SCAN single point with Bader charges (16 atoms, 280 k-points, spin-polarised): 1.9 min on 16 vCPUs (Intel Xeon)."]}}